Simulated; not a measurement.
{"formula": "Sr2Ca2Bi2S", "space_group": "I4/mmm", "property": "relaxed structure and formation energy", "method": {"name": "r²SCAN+rVV10", "program": "dft", "known_error": "On compounds with a large volume per atom in our tests, it missed measured formation enthalpies by 0.06 eV per atom and volumes by 1.7% on average. Its competing phases and elements may have used one too. Put on one zero, their energies agreed within 0.13 meV per atom in nine of ten, but about one magnetic run in fifty ended in another state."}, "notes": ["A learned potential took the relaxation's first steps, and DFT finished it. No distortion of lower symmetry was looked for, except any that an order of spins or orbitals brings, so the crystal may be unstable against one.", "The values with spin–orbit coupling rest on a further run, with no atom moved. All the others leave it out. In our tests on four compounds of Pb, formation energies lay 0.12 eV per atom below measured enthalpies on average without the coupling, and 0.03 below with it.", "The hull is built from a list of measured and predicted phases of these elements, in the same method. Most of those were relaxed by a learned potential and then loosely by DFT, which in a few left the potential's cell as it was.", "Without spin–orbit coupling, which lowers free atoms of Tl, Pb, Bi and Po, the cohesive energy is too high.", "Our list of phases has no other structure of this formula, so none was compared.", "Without spin–orbit coupling, the gap in r²SCAN+rVV10 of a compound of Pb, Bi or Po can be far wider than the real one, as it is in PbTe and Bi₂Te₃.", "With spin–orbit coupling a gap in r²SCAN+rVV10 is usually too narrow, so it needn't be nearer the real one than the gap without."], "structure": {"cell": {"a": 5.201, "c": 17.346}, "sites": [["Sr", "4e", 0, 0, 0.1738], ["Ca", "4c", 0, 0.5, 0], ["Bi", "4e", 0, 0, 0.3684], ["S", "2a", 0, 0, 0]], "relaxed_in": "r²SCAN+rVV10", "before_relaxation": {"source": "a calculated one from the Alexandria database", "space_group": "I4/mmm", "cell": {"a": 5.253, "c": 17.514}, "sites": [["Sr", "4e", 0, 0, 0.1736], ["Ca", "4c", 0, 0.5, 0], ["Bi", "4e", 0, 0, 0.3682], ["S", "2a", 0, 0, 0]]}}, "values": {"formation_energy_eV_per_atom": -1.5, "energy_above_hull_meV_per_atom": 0, "cohesive_energy_eV_per_atom": 3.86, "band_gap_eV": 1.07, "gap_is_direct": false, "least_direct_gap_eV": 1.25, "density_g_per_cm3": 4.99, "volume_Å3_per_atom": 33.52, "magnetic_order": "none", "formation_energy_with_spin_orbit_eV_per_atom": -1.479, "band_gap_with_spin_orbit_eV": 0.62, "least_direct_gap_with_spin_orbit_eV": 0.83, "dimensions_of_bonding": 3, "is_polar": false, "nearest_neighbours_Å": {"Ca–S": 2.6, "Sr–S": 3.02, "Sr–Bi": 3.37}, "neighbours": {"Sr": "1 S at 3.02 Å and 5 Bi (1 at 3.37 and 4 at 3.75 Å)", "Ca": "2 S at 2.60 Å (180° apart) and 4 Bi at 3.46 Å", "Bi": "5 Sr (1 at 3.37 and 4 at 3.75 Å) and 4 Ca at 3.46 Å", "S": "4 Ca at 2.60 Å and 2 Sr at 3.02 Å [SCa₄Sr₂ octahedron]"}, "shortest_distances_of_other_pairs_Å": {"Ca–Ca": 3.68, "Sr–Ca": 3.98}, "lowest_mixture_of_other_formulas": [{"formula": "Sr3Bi2", "space_group": "R-3", "share_of_atoms": 0.357, "formation_energy_eV_per_atom": -1.116, "structure_is_by_analogy": true}, {"formula": "SrCa2Bi2", "space_group": "P-3m1", "share_of_atoms": 0.357, "formation_energy_eV_per_atom": -1.088, "structure_is_by_analogy": true}, {"formula": "CaS", "space_group": "Fm-3m", "share_of_atoms": 0.286, "formation_energy_eV_per_atom": -2.485, "structure_is_from": "the Materials Project"}], "energy_above_that_mixture_meV_per_atom": -3}, "notes_on_the_results": {"notes": ["The formation energy is relative to fcc Sr (ferromagnetic in r²SCAN+rVV10, unlike the real metal; the moments lower it by about 8 meV per atom), fcc Ca, rhombohedral Bi and orthorhombic S₈.", "The relaxed crystal is itself among the listed phases, one from Alexandria.", "No moments survive from a start with parallel spins.", "The band gap is indirect, from Γ to the zone-boundary point k = (0, 0, 1). The least direct gap lies at Γ. Here k is in the reciprocal axes of the conventional cell."]}, "run_times": {"relaxation_and_ground_state": ["The learned potential PET-MAD, first guess at the structure, which DFT may not use (7 atoms): 9 s on 4 vCPUs (Intel Xeon).", "r²SCAN+rVV10 single point, 3 runs (7 atoms): from 6 s (32 k-points) to 10 s (36 k-points, spin-polarised) on 4 vCPUs (AMD EPYC), summing to 24 s.", "r²SCAN+rVV10 relaxation (7 atoms, 36 k-points, 5 steps): 11 s on 4 vCPUs (AMD EPYC).", "r²SCAN+rVV10 single point with band energies, 2 runs (7 atoms, 36 k-points): 8 s (bands at 12 k-points) and 12 s (bands at 50 k-points) on 4 vCPUs (AMD EPYC).", "r²SCAN+rVV10+SOC single point with band energies, 2 runs (7 atoms, 32 k-points): 7 s (bands at 10 k-points) and 11 s (with a search for the band edges over many further k-points) on 16 vCPUs (AMD EPYC).", "Together these used 9.1 vCPU-minutes."]}}